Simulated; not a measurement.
{"formula": "La3InB", "space_group": "Pm-3m", "property": "electron–phonon coupling and superconductivity", "method": {"name": "An attempt at harmonic phonons and their coupling to the electrons by linear response in r²SCAN, without spin–orbit coupling", "program": "dft", "known_error": "In our tests, several metals that have been made had an imaginary phonon in PBEsol, and of the 48 that didn't, three had one in r²SCAN."}, "values": {"electron_phonon_coupling_lambda": null, "superconducting_temperature_K": null}, "structure": {"cell": {"a": 5.348}, "sites": [["La", "3c", 0, 0.5, 0.5], ["In", "1a", 0, 0, 0], ["B", "1b", 0.5, 0.5, 0.5]], "relaxed_in": "r²SCAN", "starting_structure": "a calculated one from the Materials Project"}, "ground_state": {"method": "r²SCAN", "program": "dft", "energy_above_hull_meV_per_atom": 196, "magnetic_order": "none"}, "notes_on_the_results": {"notes": ["No value is given. In r²SCAN it has an imaginary harmonic phonon, of 14.6i meV at Γ. The crystal may distort, or be held by its atoms' own motion, or the functional may be wrong. Over the three modes of that frequency, B has 99% of the atoms' mean square displacement. Of the mean square motion between B and its nearest neighbours (La), 30% is along the bonds and the rest across them."]}, "run_times": {"this_property": ["r²SCAN single point, 2 runs (5 atoms): 5 s (54 k-points) and 7 s (9×9×9 k-mesh) on 4 vCPUs (Intel Xeon).", "r²SCAN relaxation (5 atoms, 256 k-points, 2 steps): 9 s on 4 vCPUs (Intel Xeon).", "r²SCAN DFPT electron–phonon coupling with its ground state, Boltzmann resistivity and Eliashberg equations, stopped early after an imaginary phonon (5 atoms, 6×6×6 k-mesh, 3×3×3 q-mesh): 67 s on 16 vCPUs (Intel Xeon).", "Together these used 19 vCPU-minutes."]}}